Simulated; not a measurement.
{"material": "amorphous SiO₂/largely crystalline HfO₂ with an oxide layer of Pm", "family": "dipole layers between amorphous silica and largely crystalline hafnia", "design": {"dopant": "Pm", "codopant": null, "share": 50}, "added_cations_1e14_per_cm2": {"Pm": 7.26}, "method": "Learned potentials made this structure. NEP89 quenched the two films, and PET-MAD relaxed them, and then, with every mass set to 25 u, melted the middle of the stack at 5000 K, held it at 3200 K for 4.5 ps, cooled it to 1400 K in 9 ps and then to 100 K, and relaxed it. r²SCAN in our DFT code at 500 eV (PAW, Γ point, dipole correction) then relaxed it for up to 12 steps, towards 0.12 eV/Å. Atoms tagged 0 stayed where the potentials put them, and those tagged 2 moved as one body. The undoped stacks' and crystalline oxides' values were calculated beforehand in our DFT code, with the same PAW files. A threshold shift is the vacuum step of a blank, which is the same stack with a layer of HfO₂, less this stack's. The learned potential is poor for open 4f shells, so it melted La in place of Pm, and only the DFT relaxation tells the two apart. There Pm is trivalent, with its 4f electrons held in the core, so their levels are left out of the gap.", "check_against_measurements": "This method missed its check: for six elements, differences between mean shifts were 0.32 V off, where 0.25 was allowed and predicting no change gives 0.44. That supports a large change's direction, and not its size. The other quantities are unchecked. No measured shift was compared for Pm.", "limits": "There is no silicon channel, gate metal or fixed charge, and the layer was put at the interface by hand. The potentials have no explicit long-range electrostatics. PET-MAD's energies favour large dipoles more than r²SCAN's do, so it probably exaggerates differences between layers. The slab's free faces can set its gap. The melt's height is fixed by an assumed volume for each oxide, which the added thickness mostly repeats.", "note": "This is one small glass. Its step scatters from glass to glass by 0.6 to 1.2 V, depending on the layer, so only the mean of many is a prediction. A state's shares are as our DFT code divides it among the atoms, and another division would give other shares.", "caution": "Some of these results are doubtful; see the notes after them.", "zero_of_the_shifts": "The blank only adds HfO₂ to HfO₂, which should shift nothing, yet its vacuum step lies 0.26 ± 0.05 V from that of the stack with no layer, for an unknown cause. So the zero of these shifts is unsure by about that much, and those from the blank were mostly more negative than the measured ones.", "threshold_shift_of_all_cells_V": {"mean": -0.532, "standard_error": 0.08, "cells": 127, "mean_from_the_stack_with_no_layer": -0.267}, "r2SCAN": {"vacuum_step_hafnia_less_silica_eV": -0.693, "slab_gap_eV": 4.017, "highest_filled_state_shares": {"Si": 0.0, "O": 0.96, "Hf": 0.04, "Pm": 0.0}, "lowest_empty_state_shares": {"Si": 0.05, "O": 0.55, "Hf": 0.1, "Pm": 0.29}, "threshold_shift_V": -0.815, "largest_force_left_eV_per_angstrom": 0.109, "dopants": {"Pm": {"effective_coordination_number": 5.71, "oxygen_bond_angstrom": 2.395, "share_of_its_oxygens_on_Si": 0.25, "share_of_its_oxygens_on_Hf": 0.75}}, "Si_O_Si_bridges": 43, "oxygens_on_one_Si": 9, "O_O_bonds": 0}, "structure_from_the_learned_potentials": {"cell_angstrom": [10.5, 10.5, 30.0], "elements": "Si O O O O O O Si O Si O O Si O Si Si O O O O O O O Si O Si Si Si O Si O O Si O Si O O O Si Si O O O O O O Si Si O O O O O O Si Si O O O O O Si Si O O O O Si O Si O Si O Hf Hf O Hf Hf Hf O O Hf Hf O O Hf Hf O Hf O O O O O O O Hf O Hf Hf O O O Hf O O O O O O Hf O O Hf O O O Hf O O O Hf O O O Hf O Hf O O O O O O O Hf Hf O Hf Hf O O O O Pm Pm Pm O O O O O O O Pm Pm Pm O O Pm O O O Pm", "tags": "00010101010100010110011010101001110000010110100111100011001011001011111012222121222122121121212221111221221122111111122222211221112121211221211111111111111111111111", "positions_angstrom": [[4.192, 7.309, 6.527], [10.113, 2.678, 7.203], [5.676, 0.878, 5.405], [4.925, 6.796, 12.522], [7.445, 2.252, 6.911], [5.061, 4.274, 12.129], [2.158, 2.069, 6.682], [4.613, 8.384, 12.15], [2.629, 6.923, 6.3], [9.58, 3.143, 13.384], [1.363, 6.406, 8.628], [1.049, 10.032, 12.514], [7.486, 5.762, 8.862], [6.693, 7.176, 8.749], [5.198, 10.013, 6.224], [8.353, 0.302, 10.043], [8.448, 8.192, 6.661], [7.813, 5.363, 10.39], [0.717, 9.133, 8.552], [10.499, 6.681, 6.26], [5.989, 3.708, 5.538], [3.443, 2.681, 10.93], [1.553, 7.724, 10.805], [3.377, 1.341, 7.478], [9.277, 4.511, 18.503], [1.363, 6.176, 7.0], [0.219, 0.764, 11.88], [5.959, 2.256, 6.288], [5.593, 9.488, 12.75], [1.162, 3.162, 7.364], [6.44, 9.789, 7.246], [4.872, 4.716, 15.846], [1.178, 7.878, 9.259], [9.539, 10.484, 11.105], [8.837, 1.728, 7.508], [5.156, 6.067, 6.168], [8.263, 9.516, 9.064], [6.666, 4.734, 7.908], [5.213, 7.354, 9.365], [1.289, 6.398, 11.737], [4.788, 8.552, 5.621], [5.402, 1.668, 12.58], [4.772, 5.917, 10.037], [4.737, 2.256, 7.388], [7.042, 0.457, 10.997], [1.644, 3.34, 8.919], [6.424, 5.077, 6.314], [6.445, 0.386, 12.515], [10.126, 1.624, 13.101], [3.384, 3.063, 13.624], [10.458, 5.756, 11.046], [8.926, 6.031, 8.178], [8.643, 1.626, 9.116], [3.774, 10.405, 6.894], [4.276, 2.808, 12.312], [8.957, 5.342, 11.569], [4.245, 7.67, 8.125], [7.83, 5.786, 5.813], [4.856, 8.44, 10.529], [1.404, 4.589, 6.677], [3.125, 0.345, 14.077], [2.19, 9.634, 13.641], [8.938, 6.659, 6.668], [8.978, 0.225, 6.896], [8.339, 1.018, 16.921], [2.813, 1.052, 8.975], [2.696, 5.519, 11.728], [2.239, 2.21, 9.943], [1.057, 1.683, 10.887], [4.323, 5.606, 11.55], [8.474, 6.262, 12.818], [8.029, 9.513, 7.454], [7.504, 4.461, 16.461], [9.536, 1.61, 24.168], [4.288, 9.443, 23.067], [0.789, 8.004, 24.591], [6.037, 1.608, 24.168], [2.235, 2.362, 18.063], [9.536, 6.859, 24.167], [4.315, 9.547, 20.748], [2.538, 8.327, 22.774], [7.786, 9.446, 23.07], [2.538, 6.856, 24.164], [4.373, 4.272, 20.871], [0.784, 5.564, 24.534], [0.787, 4.193, 23.065], [9.416, 8.397, 20.296], [7.782, 5.566, 24.54], [2.405, 9.381, 19.953], [0.67, 9.252, 20.909], [7.788, 2.758, 24.594], [9.228, 1.901, 20.136], [6.037, 3.079, 22.779], [0.241, 3.923, 14.191], [7.788, 8.008, 24.595], [4.286, 8.005, 24.593], [7.786, 4.196, 23.068], [6.25, 0.026, 19.073], [5.868, 3.368, 17.308], [5.027, 6.527, 16.895], [5.778, 5.269, 18.352], [2.537, 3.076, 22.773], [4.285, 2.755, 24.593], [3.526, 1.846, 15.322], [7.782, 0.317, 24.543], [9.525, 0.357, 22.583], [10.158, 7.085, 18.963], [5.939, 8.112, 17.9], [0.79, 2.755, 24.592], [2.533, 0.352, 22.582], [2.613, 5.278, 20.468], [9.21, 9.62, 18.746], [2.617, 0.87, 19.518], [6.057, 8.594, 19.892], [0.881, 4.277, 20.939], [1.726, 8.832, 18.133], [6.399, 6.968, 15.517], [0.788, 9.443, 23.066], [9.536, 8.331, 22.779], [6.032, 0.356, 22.583], [0.784, 0.314, 24.536], [4.287, 4.194, 23.066], [2.534, 5.602, 22.581], [0.305, 1.905, 17.799], [4.218, 2.789, 18.357], [6.037, 6.856, 24.167], [6.031, 5.605, 22.581], [6.112, 5.48, 20.38], [0.961, 6.751, 13.257], [2.312, 7.118, 19.893], [4.288, 0.314, 24.538], [3.059, 6.761, 16.637], [6.038, 8.329, 22.779], [8.923, 8.806, 15.725], [9.525, 5.606, 22.582], [9.49, 3.788, 20.279], [8.09, 0.886, 18.917], [9.537, 3.08, 22.779], [2.537, 1.607, 24.166], [1.452, 6.696, 17.97], [4.287, 5.563, 24.537], [7.73, 9.35, 20.936], [7.713, 4.321, 20.984], [7.572, 7.01, 19.871], [4.893, 1.542, 20.269], [6.922, 10.082, 15.894], [6.696, 4.989, 14.292], [3.16, 8.592, 12.817], [8.299, 3.164, 14.348], [9.101, 3.776, 11.961], [2.067, 4.75, 18.604], [6.822, 2.55, 18.851], [7.483, 0.226, 13.726], [4.922, 6.999, 20.404], [9.634, 3.411, 16.459], [8.357, 6.526, 17.552], [0.328, 10.173, 16.876], [1.222, 9.077, 14.811], [2.588, 0.835, 16.767], [2.106, 5.192, 14.904], [0.294, 5.948, 16.456], [5.43, 1.828, 15.939], [2.306, 3.274, 16.159], [9.677, 8.287, 13.737]]}, "structure_after_r2SCAN": {"cell_angstrom": [10.5, 10.5, 30.0], "elements": "Si O O O O O O Si O Si O O Si O Si Si O O O O O O O Si O Si Si Si O Si O O Si O Si O O O Si Si O O O O O O Si Si O O O O O O Si Si O O O O O Si Si O O O O Si O Si O Si O Hf Hf O Hf Hf Hf O O Hf Hf O O Hf Hf O Hf O O O O O O O Hf O Hf Hf O O O Hf O O O O O O Hf O O Hf O O O Hf O O O Hf O O O Hf O Hf O O O O O O O Hf Hf O Hf Hf O O O O Pm Pm Pm O O O O O O O Pm Pm Pm O O Pm O O O Pm", "tags": "00010101010100010110011010101001110000010110100111100011001011001011111012222121222122121121212221111221221122111111122222211221112121211221211111111111111111111111", "positions_angstrom": [[4.192, 7.309, 6.527], [10.113, 2.678, 7.203], [5.676, 0.878, 5.405], [5.014, 6.752, 12.487], [7.445, 2.252, 6.911], [5.151, 4.249, 12.1], [2.158, 2.069, 6.682], [4.645, 8.349, 12.162], [2.629, 6.923, 6.3], [9.714, 3.159, 13.293], [1.363, 6.406, 8.628], [1.267, 10.066, 12.294], [7.486, 5.762, 8.862], [6.693, 7.176, 8.749], [5.198, 10.013, 6.224], [8.382, 0.302, 10.054], [8.448, 8.192, 6.661], [7.874, 5.353, 10.384], [0.746, 9.126, 8.604], [10.499, 6.681, 6.26], [5.989, 3.708, 5.538], [3.52, 2.733, 10.819], [1.818, 7.698, 10.772], [3.377, 1.341, 7.478], [9.271, 4.729, 18.133], [1.363, 6.176, 7.0], [0.295, 0.757, 11.851], [5.959, 2.256, 6.288], [5.642, 9.451, 12.715], [1.162, 3.162, 7.364], [6.44, 9.789, 7.246], [4.782, 4.874, 15.502], [1.25, 7.877, 9.287], [9.612, 10.536, 11.049], [8.837, 1.728, 7.508], [5.156, 6.067, 6.168], [8.263, 9.516, 9.064], [6.666, 4.734, 7.908], [5.213, 7.354, 9.365], [1.417, 6.41, 11.702], [4.788, 8.552, 5.621], [5.342, 1.624, 12.512], [4.818, 5.886, 9.997], [4.737, 2.256, 7.388], [7.09, 0.451, 11.027], [1.644, 3.34, 8.919], [6.424, 5.077, 6.314], [6.437, 0.384, 12.524], [10.229, 1.605, 13.111], [3.35, 3.077, 13.491], [10.505, 5.97, 10.998], [8.926, 6.031, 8.178], [8.643, 1.626, 9.116], [3.774, 10.405, 6.894], [4.301, 2.81, 12.223], [9.077, 5.335, 11.514], [4.245, 7.67, 8.125], [7.83, 5.786, 5.813], [4.835, 8.419, 10.529], [1.404, 4.589, 6.677], [3.182, 0.259, 14.0], [2.184, 9.595, 13.552], [8.938, 6.659, 6.668], [8.978, 0.225, 6.896], [8.31, 1.254, 16.825], [2.813, 1.052, 8.975], [2.778, 5.444, 11.694], [2.26, 2.229, 9.932], [1.091, 1.782, 10.909], [4.397, 5.574, 11.515], [8.548, 6.1, 12.848], [8.029, 9.513, 7.454], [7.39, 4.442, 16.247], [9.473, 1.978, 23.806], [4.225, 9.812, 22.706], [0.726, 8.372, 24.23], [5.974, 1.976, 23.807], [2.178, 2.417, 17.813], [9.473, 7.228, 23.805], [4.291, 9.822, 20.425], [2.475, 8.695, 22.413], [7.723, 9.814, 22.709], [2.474, 7.224, 23.802], [4.309, 4.586, 20.539], [0.721, 5.932, 24.172], [0.724, 4.561, 22.704], [9.358, 8.639, 19.996], [7.719, 5.934, 24.179], [2.343, 9.544, 19.647], [0.617, 9.51, 20.586], [7.725, 3.126, 24.233], [9.221, 2.223, 19.82], [5.974, 3.447, 22.417], [0.281, 3.913, 14.256], [7.725, 8.376, 24.233], [4.223, 8.373, 24.231], [7.723, 4.564, 22.707], [6.127, 0.221, 18.602], [5.775, 3.489, 17.148], [5.004, 6.679, 16.528], [5.764, 5.507, 18.014], [2.474, 3.444, 22.412], [4.222, 3.123, 24.231], [3.544, 1.804, 15.158], [7.719, 0.685, 24.181], [9.462, 0.725, 22.222], [10.062, 7.328, 18.669], [5.879, 8.334, 17.483], [0.726, 3.123, 24.23], [2.47, 0.72, 22.22], [2.549, 5.573, 20.083], [9.306, 9.944, 18.531], [2.601, 1.042, 19.279], [5.975, 8.859, 19.497], [0.825, 4.603, 20.585], [1.63, 9.078, 17.812], [6.593, 6.932, 15.323], [0.725, 9.811, 22.705], [9.473, 8.699, 22.418], [5.969, 0.724, 22.221], [0.721, 0.682, 24.174], [4.224, 4.562, 22.704], [2.471, 5.97, 22.22], [0.265, 2.059, 17.479], [4.101, 3.053, 18.22], [5.974, 7.225, 23.806], [5.968, 5.973, 22.219], [6.003, 5.744, 20.062], [1.161, 6.639, 13.25], [2.209, 7.409, 19.552], [4.224, 0.682, 24.177], [3.001, 6.884, 16.256], [5.975, 8.698, 22.418], [8.832, 8.863, 15.936], [9.462, 5.974, 22.22], [9.449, 4.101, 19.949], [8.036, 1.045, 18.827], [9.474, 3.449, 22.418], [2.474, 1.975, 23.804], [1.346, 6.996, 17.597], [4.224, 5.931, 24.176], [7.669, 9.778, 20.506], [7.677, 4.692, 20.618], [7.487, 7.342, 19.555], [4.799, 1.683, 19.944], [6.935, 10.201, 15.924], [6.724, 4.987, 14.12], [3.216, 8.472, 12.903], [8.32, 3.252, 14.093], [9.462, 3.787, 11.809], [1.962, 5.125, 18.228], [6.676, 2.715, 18.744], [7.355, 0.38, 13.813], [4.806, 7.265, 19.941], [9.425, 3.411, 16.26], [8.234, 6.682, 17.343], [0.174, 10.376, 16.644], [1.096, 9.158, 14.681], [2.527, 0.877, 16.59], [2.345, 5.089, 14.722], [0.039, 6.409, 16.07], [5.399, 1.895, 15.868], [2.444, 3.306, 15.985], [9.836, 7.623, 14.312]]}, "notes_on_the_results": {"known_limit": "Where our DFT code holds a lanthanide's 4f shell in the core, it uses pslibrary's PAW files with an added f projector. That projector was set by agreement with VASP, so a repeat in VASP isn't wholly independent. "}, "run_times": ["melt and quench of 2 cells with the learned potential PET-MAD, 64 runs (164 atoms): 2,072 to 5,028 s each on 4 vCPUs (AMD EPYC, Intel Xeon).", "r²SCAN relaxation in our DFT code, 128 runs (164 atoms): 156 to 1,005 s each on 16 vCPUs (AMD EPYC, Intel Xeon).", "HSE06 single point in our DFT code, 4 runs (164 atoms): 430 to 716 s each on 16 vCPUs (AMD EPYC, Intel Xeon)."]}